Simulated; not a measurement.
{"formula": "BaZrF6", "space_group": "Cmme", "property": "Seebeck coefficient against doping and temperature", "of": {"carriers": "holes"}, "method": {"name": "Boltzmann equation at a constant relaxation time, on r²SCAN's bands with spin–orbit coupling", "program": "The DFT code and BoltzTraP2 26.3.1", "known_error": "In our only tests with gaps over 1 eV in r²SCAN, on three oxides and TiCoSb, whose gaps reach 2.2 eV, it fell short of all 14 measured coefficients, typically by a third."}, "notes": ["BoltzTraP2 interpolated the bands from 92 k-points that symmetry leaves distinct, and misses further points near the edges by about 2 meV.", "Each mass is that of one parabolic band with as many holes and the same conductivity or Seebeck coefficient.", "The values without an axis are for grains of all orientations side by side.", "While one sign of carrier conducts, the coefficient depends on how the relaxation time changes with energy, and not on its length. The second set of values has scattering in proportion to the density of states, which in doped crystals missed measurements by more, nearly always falling short, and sometimes had the wrong sign.", "Doping only moves the Fermi level in the static crystal's bands, which is crude at 10²¹ per cm³. Phonon drag and polarons are left out, and whether the crystal can be so doped or so heated isn't calculated.", "The remaining notes are on the crystal's structure and ground state.", "A real form can lie above another if it is made at high pressure or temperature. DFT can also misrank two forms, as r²SCAN puts rutile above anatase, and hcp Co above bcc.", "The gap of a halide in r²SCAN is typically 25 to 35% too narrow, by our tests."], "caution": "Some of these results are doubtful; see the notes after them.", "values": {"net_doping_per_cm3": [1e+18, 1e+19, 1e+20, 1e+21], "seebeck_coefficient_microvolt_per_K": {"300 K": [703, 505, 312, 146], "600 K": [809, 611, 414, 222], "900 K": [864, 665, 467, 271]}, "seebeck_coefficient_with_scattering_by_density_of_states_microvolt_per_K": {"300 K": [600, 402, 211, 60], "600 K": [723, 525, 328, 141], "900 K": [791, 593, 395, 201]}, "seebeck_coefficient_by_axis_microvolt_per_K": {"a": {"300 K": [696, 498, 304, 130], "600 K": [789, 591, 393, 200], "900 K": [842, 644, 446, 250]}, "b": {"300 K": [749, 552, 365, 225], "600 K": [865, 667, 469, 273], "900 K": [903, 705, 506, 308]}, "c": {"300 K": [723, 525, 334, 181], "600 K": [853, 655, 457, 267], "900 K": [900, 701, 503, 306]}}, "conductivity_over_relaxation_time_1e18_per_ohm_m_s": {"300 K": [0.0081, 0.081, 0.79, 6.4], "600 K": [0.0045, 0.045, 0.45, 4.0], "900 K": [0.0029, 0.029, 0.29, 2.7]}, "conductivity_over_relaxation_time_by_axis_1e18_per_ohm_m_s": {"a": {"300 K": [0.019, 0.19, 1.9, 15], "600 K": [0.0096, 0.096, 0.94, 8.2], "900 K": [0.0055, 0.055, 0.55, 5.0]}, "b": {"300 K": [0.0017, 0.017, 0.17, 1.6], "600 K": [0.0016, 0.016, 0.16, 1.5], "900 K": [0.0012, 0.012, 0.12, 1.2]}, "c": {"300 K": [0.0033, 0.032, 0.32, 2.7], "600 K": [0.0024, 0.024, 0.24, 2.3], "900 K": [0.0019, 0.019, 0.19, 1.8]}}, "fermi_level_below_the_valence_band_top_eV": {"300 K": [-0.14, -0.08, -0.02, 0.05], "600 K": [-0.37, -0.25, -0.13, 0.0], "900 K": [-0.62, -0.45, -0.27, -0.08]}, "conductivity_mass_in_electron_masses": {"300 K": [3.5, 3.5, 3.6, 4.4], "600 K": [6.2, 6.2, 6.3, 7.0], "900 K": [9.8, 9.8, 9.9, 10]}, "seebeck_mass_in_electron_masses": {"300 K": [5.1, 5.1, 5.2, 5.9], "600 K": [5.8, 5.8, 5.8, 5.8], "900 K": [5.8, 5.9, 5.8, 5.8]}, "highest_power_factor_over_relaxation_time_1e10_W_per_m_K2_s": {"300 K": 14, "600 K": 20, "900 K": 20}, "doping_at_that_power_factor_per_cm3": {"300 K": 9e+20, "600 K": 1e+21, "900 K": 1e+21}, "seebeck_coefficient_at_that_power_factor_microvolt_per_K": {"300 K": 153, "600 K": 222, "900 K": 271}, "gap_of_these_bands_eV": 7.17}, "structure": {"cell": {"a": 7.626, "b": 11.514, "c": 5.464}, "sites": [["Ba", "4g", 0, 0.25, 0.4377], ["Zr", "4a", 0.25, 0, 0], ["F", "8m", 0, 0.0658, 0.1586], ["F", "16o", 0.1924, 0.1265, 0.7518]], "relaxed_in": "r²SCAN", "starting_structure": "a measured one from the Crystallography Open Database"}, "ground_state": {"method": "r²SCAN", "program": "dft", "energy_above_hull_meV_per_atom": 9, "magnetic_order": "none"}, "notes_on_the_results": {"notes": ["The bands have a gap of 7.17 eV, against a gap of 7.19 eV without spin–orbit coupling.", "Within 0.3 eV of their top, the valence bands have maxima at Γ (one valley), at the zone-boundary point k = (0, 1, 0.5) (one valley, 0.05 eV lower), at the zone-boundary point k = (0, 1, 0.5) (one valley, 0.09 eV lower), at Γ (one valley, 0.09 eV lower) and further off at other points. Here k is in the reciprocal axes of the conventional cell. Valleys with a barrier of under 15 meV between them count as one.", "The highest power factor is sought among the dopings of 10¹⁷ to 10²¹ per cm³ that give the coefficient the carriers' own sign, and leave the Fermi level within 0.5 eV of the gap. At 600 and 900 K it is still rising at one of those limits.", "The remaining notes are on the crystal's structure and ground state.", "The crystal lies 9 meV per atom above another structure of this formula, a measured one (COD 2106543) in space group P2_1/c."]}, "run_times": {"this_property": ["r²SCAN+SOC single point with band energies, 2 runs (16 atoms, 48 k-points): 19 s (bands at 42 k-points) and 36 s (bands at 82 k-points) on 16 vCPUs (AMD EPYC).", "BoltzTraP2, band interpolation and Boltzmann transport (16 atoms, 24 bands, 92 irreducible k-points): 7 s on 4 vCPUs (AMD EPYC).", "BoltzTraP2, band interpolation and search for valleys (16 atoms, 24 bands, 92 irreducible k-points): 2 s on 4 vCPUs (AMD EPYC).", "Together these used 15 vCPU-minutes."]}}